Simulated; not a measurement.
{"formula": "MgSnAs2", "space_group": "I-42d", "property": "point defect", "of": {"defect": "Sn on As's site"}, "method": {"name": "r²SCAN+rVV10 supercell at one k-point, searched from several starting structures in PBEsol, corrected for its size, and set against HSE06's band edges", "program": "VASP 6.6.1, with our DFT code for the band edges and the permittivity, and pydefect 0.10.1 for the correction", "known_error": "This sort of defect wasn't checked systematically, but donors' levels deeper than 0.1 eV were 0.4 eV from measured ones on average, and anion vacancies' 0.6 eV; formation energies were 0.5 eV off for Schottky and Frenkel pairs, nearly all in halides, and a like calculation of neutral oxygen vacancies was 0.8 eV off."}, "notes": ["Charges from +3 to −1 were calculated, in a supercell of 48 atoms whose images lie 11.3 Å apart. There, at one mean-value k-point, away from Γ, VASP relaxed 17 defect structures with PBEsol, and then, with r²SCAN+rVV10, the best at each charge that the defect held. A relaxation stops, often at its first step in the second functional, once it is predicted to gain under 4 meV more in the first or 8 meV in the second, and that gain is counted. One that runs out of steps may have up to 50 meV left. The size correction (after Kumagai and Oba) uses a static permittivity of 11.7 to 12.5 by axis."], "caution": "Some of these results are doubtful; see the notes after them.", "structure": {"cell": {"a": 6.072, "c": 11.871}, "sites": [["Mg", "4a", 0, 0, 0], ["Sn", "4b", 0, 0, 0.5], ["As", "8d", 0.2499, 0.25, 0.125]], "relaxed_in": "r²SCAN+rVV10", "starting_structure": "a calculated one from the Materials Project"}, "values": {"host_band_gap_eV": 1.3, "stable_charges": [1, 0, -1], "transition_levels": [{"charges": "+1/0", "above_valence_band_eV": 0.18, "below_conduction_band_eV": 1.12}, {"charges": "0/-1", "above_valence_band_eV": 0.86, "below_conduction_band_eV": 0.43}], "formation_energy_with_fermi_level_at_valence_band_top_eV": {"+2": 1.54, "+1": 1.32, "0": 1.5, "-1": 2.37}, "formation_energy_with_fermi_level_in_mid_gap_eV": 1.5, "growth_for_these_energies": {"favours_the_defect": "most", "chemical_potentials_from_elements_at_0_K_eV": {"Sn": 0.0, "As": -0.23}, "in_equilibrium_with": ["elemental Sn", "solid Mg₃As₂ from the Materials Project"]}, "opposite_growth": {"chemical_potentials_from_elements_at_0_K_eV": {"Sn": -0.22, "As": -0.06}, "in_equilibrium_with": ["solid Mg₃As₂ from the Materials Project", "solid MgAs₄ from the Materials Project"], "adds_to_formation_energy_eV": 0.39}, "unpaired_electrons": {"+1": 0, "0": 1, "-1": 0}, "capture_of_a_carrier": {"charge_before": -1, "captures": "hole", "zero_phonon_line_eV": 0.86, "relaxation_energy_eV": 0.17, "mean_phonon_energy_meV": 25, "huang_rhys_factor": 6.8, "classical_barrier_to_nonradiative_capture_eV": 0.7, "emission_peak_if_radiative_eV": 0.69, "emission_width_at_300_K_eV": 0.23}}, "ground_state": {"method": "r²SCAN+rVV10", "program": "our DFT code", "energy_above_hull_meV_per_atom": 0, "magnetic_order": "none"}, "notes_on_the_results": {"notes": ["Aligned by the mean electrostatic potential, HSE06's valence-band top lies 0.18 eV below r²SCAN+rVV10's, and its conduction-band bottom 0.12 eV above r²SCAN+rVV10's, whose gap is 1.00 eV with the supercell's settings. These values leave out spin–orbit coupling, which narrows the ground state's gap by 0.07 eV. Unless it is said below, a deep level stays put while those edges move, so its depth changes by that edge's shift.", "At a charge of −1, it has 2 Mg at 2.73 Å and 2 Sn at 2.74 Å, where As had 2 Mg at 2.61 Å and 2 Sn at 2.61 Å. At a charge of 0, with one unpaired electron and 54% of the atoms' spin on one Sn, it has 2 Sn at 2.77 Å and 2 Mg at 2.79 to 2.87 Å, where As had 2 Mg at 2.61 Å and 2 Sn at 2.61 Å. At a charge of +1, it has 2 Sn at 2.79 to 2.82 Å and 2 Mg at 2.80 to 3.26 Å, where As had 2 Mg at 2.61 Å and 2 Sn at 2.61 Å, and lies 0.4 Å off the site.", "At a charge of +3 it or the atoms near it can rearrange, but the best such structure that was found misses being stable by 0.42 eV where it comes nearest: it has 2 As at 2.86 to 2.97 Å, 2 Sn at 2.99 to 3.30 Å and 1 Mg at 3.33 Å, where As had 2 Mg at 2.61 Å and 2 Sn at 2.61 Å (of which 1 Mg is now 3.83 Å away), and lies 1.3 Å off the site, and one Mg atom has moved 2.0 Å away from the defect's site.", "At a charge of −1 the defect can capture a hole from the valence-band top, which frees 0.86 eV. The atoms then move, by 2.4 amu^½ Å in mass-weighted distance, and give 0.17 eV to phonons, so the emission peaks at 0.69 eV. Of that relaxation, 0.04 eV is the correction for the cell's size, mostly for the ions' polarisation beyond it. The motion and its forces are only those within the cell. By the forces that set off that motion, the phonons' mean energy is 25 meV, and so the Huang–Rhys factor is 6.8. That makes the band 0.15 eV wide at half its height in the cold, and 0.23 eV at 300 K. The two states' parabolas cross 0.70 eV up, which is the classical barrier to capture without light. Any error in HSE06's gap passes into these energies. Stiff modes rule the phonons' mean energy, so the Huang–Rhys factor is a lower bound. In our tests in GaN, this method's emission peaks were 0.15 to 0.9 eV too low.", "These numbers aren't settled, and are only for information. With the Fermi level at the valence-band top, the formation energy came out at 1.74 eV at a charge of +3.", "At a charge of +2, where it isn't stable, the last carriers may be the band's own, which only so small a cell holds near the defect. The level (+1/0) lies inside r²SCAN's own valence band, and would leave the gap if it moved with that edge to HSE06's. Only the nearest neighbours are listed, so longer bonds may be left out.", "The remaining notes are on the crystal's structure and ground state.", "At its size, the gap in r²SCAN+rVV10 is typically 20 to 40% too narrow, by our tests, and can be under half the real one."]}, "run_times": {"this_property": ["Our DFT code, r²SCAN single point, 2 runs (8 atoms): 5 s (75 k-points) and 12 s (200 k-points) on 4 vCPUs.", "Our DFT code, r²SCAN single point with band energies, 3 runs (8 atoms): from 8 s (5×5×5 k-mesh, bands at 4 k-points) to 23 s (75 k-points, bands at 49 k-points) on 4 vCPUs, summing to 48 s.", "Our DFT code, HSE06 single point with band energies (8 atoms, 75 k-points, bands at 2 k-points): 52 s on 16 vCPUs (AMD EPYC).", "Our DFT code, r²SCAN DFPT Γ-point phonons, permittivity and Born charges with their ground state (8 atoms, 5×5×5 k-mesh, 9×9×9 k-mesh for the density and further k-points of its own for the field's response): 73 s on 16 vCPUs (AMD EPYC).", "pydefect, finite-size charge corrections, 22 runs: 2 to 3 s each on 4 vCPUs, summing to 47 s.", "Its runs, timed or not, include those on the perfect crystal, and any on an element, but not those behind its hull of competing phases."]}}